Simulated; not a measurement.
{"formula": "Ca2Sc2Ge2O", "space_group": "I4/mmm", "property": "electron–phonon coupling and superconductivity", "method": {"name": "An attempt at harmonic phonons and their coupling to the electrons by linear response in r²SCAN, without spin–orbit coupling, and then at the isotropic Eliashberg equations, with an assumed μ* of 0.13, the conventional value (arXiv:cond-mat/9604124), which we take at the phonons' root mean square energy", "program": "dft"}, "notes": ["The DFT code relaxed the crystal again in r²SCAN, where its volume is the same. Linear response gave its harmonic phonons and their coupling to the electrons, on a mesh that stands for a supercell 12 Å wide. The electrons' smearing of 0.4 eV, with which the phonons were calculated, can hide a weak charge-density wave. For the sums over the Fermi surface, the phonons and their coupling were interpolated onto a much denser mesh."], "caution": "Some of these results are doubtful; see the notes after them.", "structure": {"cell": {"a": 4.316, "c": 15.479}, "sites": [["Ca", "4e", 0, 0, 0.172], ["Sc", "4c", 0, 0.5, 0], ["Ge", "4e", 0, 0, 0.375], ["O", "2a", 0, 0, 0]], "relaxed_in": "r²SCAN", "starting_structure": "a guess, made by putting other elements into another crystal's structure, and relaxing or resizing it with learned potentials"}, "values": {"electron_phonon_coupling_lambda": null, "superconducting_temperature_K": null}, "ground_state": {"method": "r²SCAN", "program": "dft", "energy_above_hull_meV_per_atom": 0, "magnetic_order": "none"}, "notes_on_the_results": {"notes": ["No value is given. It is a semimetal or a poor metal, with a plasma energy of 1.4 eV in r²SCAN, whose few carriers depend too much on the functional and the mesh.", "The run's numbers follow all the same. They may be far off.", "Coupling: λ = 0.11, with 0.10 states per eV per atom at r²SCAN's Fermi level. The phonons that couple have a logarithmic mean of 24.8 meV and a root mean square of 31.4 meV, so λ⟨ω²⟩ = 108 meV². That product goes inversely as the mass of the atoms that move, so it weighs light atoms most, and compares the strength of scattering only between crystals of like masses. The highest phonon is 60.5 meV.", "Phonons under 23.3 meV give half of λ. By wavevector, the 10% of the zone that couples most strongly gives half. The three lowest of the 21 branches give 6%. By the atoms that move, Ca gives 0.03, Sc gives 0.03, Ge gives 0.03 and O gives 0.02.", "Transition: the isotropic Eliashberg equations give none down to 0.1 K with an assumed repulsion of μ* = 0.13, or even 0.10.", "The coupling makes the electrons 1 + λ = 1.11 times as heavy, and with that their heat capacity over the temperature is γ = 1.78 mJ/(mol K²) per formula unit. The bands alone give a plasma energy of E = 1.4 eV and a Fermi speed of v = 0.40 × 10⁶ m/s, in the mean over directions. With no isotropic transition, no gap, penetration depth or coherence length is given.", "With an eighth of the points on the mesh for the Fermi surface, λ comes out 1% higher. The full mesh's density of states is within 3% of the converged one. The phonons' own mesh wasn't refined. The phonons were calculated directly at none of the wavevectors that would double the primitive cell, so an instability there could be missed.", "The remaining notes are on the crystal's structure and ground state.", "The ground state's bands, in r²SCAN, touch or overlap only slightly, and that functional can close a real gap."], "on_the_method": {"known_error": "In our tests on 39 superconductors it gave 0.3 to 5.5 times the measured transition temperature, and typically 1.3 times, on 20 its λ was typically 1.5 times the value inferred from experiment, and a few metals that hardly superconduct, or don't, got transitions of up to 12 K. Those runs had passed the checks that this one failed."}}, "run_times": {"this_property": ["r²SCAN single point, 2 runs (7 atoms): 7 s (64 k-points) and 23 s (800 k-points) on 4 vCPUs (Intel Xeon).", "r²SCAN relaxation (7 atoms, 288 k-points, 2 steps): 17 s on 4 vCPUs (Intel Xeon).", "r²SCAN DFPT electron–phonon coupling with its ground state, Boltzmann resistivity and Eliashberg equations (7 atoms, 243 k-points, 9-point q-mesh, 4,608-point fine k- and q-mesh): 66 min on 16 vCPUs (Intel Xeon).", "Together these used 18 vCPU-hours."]}}